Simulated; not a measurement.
{"formula": "Cd0.114Zn0.886Te", "space_group": "F-43m", "property": "random alloy", "of": {"alloy": "Cd1-xZnxTe", "x": 0.886}, "method": {"name": "r²SCAN+rVV10 on a special quasirandom cell of 70 atoms, at 0 K and without the entropy of mixing; the gap is HSE06's without spin–orbit coupling, self-consistent on one k-point, plus what a dense mesh adds in the end members, and with degenerate band edges averaged", "program": "The DFT code, and icet 4.0 for the arrangement", "known_error": "In our tests on 14 alloys of tetrahedral semiconductors, the gap (with spin–orbit coupling, where that was calculated) was on average 0.2 eV narrower than the measured one (mostly at low temperature); and six alloys' interaction parameters lay on average 0.03 eV from those fitted to phase diagrams, usually above."}, "notes": ["The gap with spin–orbit coupling is HSE06's, less the 0.27 eV that the coupling takes from the end members' gaps in r²SCAN+rVV10, in proportion.", "The cell holds only 4 Cd atoms, so it is a rough stand-in for a random alloy, above all for the bowing.", "The distances are means over each shared site's 4 nearest atoms.", "The formation energy is relative to hcp Zn, hcp Cd and trigonal Te.", "Our list of phases has no other structure of this formula, so none was compared."], "structure": {"cell": {"a": 6.13}, "sites": [[{"Cd": 0.114, "Zn": 0.886}, "4a", 0, 0, 0], ["Te", "4c", 0.25, 0.25, 0.25]], "relaxed_in": "r²SCAN+rVV10", "starting_structure": "one between the relaxed CdTe and ZnTe, both begun in the structure of CdTe, which is a measured one from the Crystallography Open Database"}, "values": {"band_gap_eV": 2.21, "band_gap_with_spin_orbit_eV": 1.94, "gap_type": "direct", "valence_top_at": "Γ", "conduction_bottom_at": "Γ", "bowing_at_this_x_eV": 0.3, "end_members_gaps_in_this_structure_eV": {"CdTe": 1.57, "ZnTe": 2.32}, "mixing_energy_meV_per_atom": 4.5, "interaction_parameter_eV_per_shared_site": 0.089, "formation_energy_eV_per_atom": -0.527, "density_g_per_cm3": 5.72, "volume_Å3_per_atom": 28.79, "volume_above_vegards_law_percent": -0.1, "mean_nearest_neighbour_distances_Å": {"Cd–Te": 2.79, "Zn–Te": 2.64}}, "ground_state": {"method": "r²SCAN+rVV10", "program": "dft", "energy_above_hull_meV_per_atom": 5}, "notes_on_the_results": {"notes": ["The structure is the supercell's average, in CdTe's symmetry, and the atoms lie up to 0.21 Å from its sites. A learned potential took the relaxation's first steps, and DFT finished it."]}, "run_times": {"this_property": ["r²SCAN+rVV10 single point, 7 runs (2 atoms): from 3 s (8×8×8 k-mesh) to 13 s (5×5×5 k-mesh) on 4 vCPUs, summing to 52 s.", "r²SCAN+rVV10 relaxation, 2 runs (2 atoms): 12 s (5×5×5 k-mesh, 5 steps) and 14 s (6×6×6 k-mesh, 4 steps) on 4 vCPUs (Intel Xeon).", "r²SCAN+rVV10 relaxation (70 atoms, 2×2×2 k-mesh, 4 steps): 6.6 min on 16 vCPUs (AMD EPYC).", "r²SCAN+rVV10 single point with band energies, 6 runs (2 atoms): from 2 s (5×5×5 k-mesh, bands at 2 k-points) to 11 s (35 k-points, bands at 5 k-points) on 4 vCPUs, summing to 34 s.", "r²SCAN+rVV10 single point with band energies (70 atoms, 1 k-point, bands at 5 k-points): 3.0 min on 16 vCPUs (AMD EPYC).", "r²SCAN+rVV10+SOC single point with band energies, 4 runs (2 atoms): from 8 s (35 k-points, bands at 5 k-points) to 15 s (5×5×5 k-mesh, bands at 6 k-points) on 4 vCPUs, summing to 49 s.", "The learned potential PET-MAD, first guess at the structure, which DFT may not use (2 atoms): 9 s on 4 vCPUs (Intel Xeon).", "The learned potential PET-MAD, relaxations of the shaken end members, with the choice of their supercell (70 atoms): 24 s on 4 vCPUs (Intel Xeon).", "HSE06 single point with band energies, 4 runs (2 atoms, bands at 5 k-points): from 10 s (6×6×6 k-mesh) to 15 s (35 k-points) on 16 vCPUs, summing to 48 s.", "icet and the learned potential PET-MAD, search for a special quasirandom structure, and its relaxation to start DFT from (70 atoms): 15 s on 4 vCPUs (AMD EPYC).", "HSE06 single point with unfolded bands (70 atoms, 1 k-point, bands at 2 k-points): 14 min on 16 vCPUs (AMD EPYC).", "Together these used 6.8 vCPU-hours.", "Of these, the runs added for a random alloy's supercell used 6.8 vCPU-hours.", "Its runs, timed or not, include those on its pure end members."]}}